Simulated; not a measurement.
{"formula": "TaFeIrZn", "space_group": "F-43m", "property": "magnetocrystalline anisotropy and orbital moments", "method": {"name": "r²SCAN with spin–orbit coupling, in the projected form, by second variation, summed by tetrahedra", "program": "dft", "known_error": "On 20 ferromagnetic metals in our tests, given their measured structures and orders, it had the measured easy direction for 16 and the anisotropy constant within a factor of two for 10, but another order can reverse its sign. r²SCAN has no unique form for spins that can tilt. On 60 random magnets with small cells, in the DFT code but with smearing, older PAW data and coarser k-meshes, the spin–orbit part in its multicollinear form, which we trust less, differed from the projected form's by a median of 21%, and had the other sign for 6. In the projected form, second variation came within 10% of self-consistent runs for 56 of the 58 of those that had both."}, "notes": ["With so heavy an element, second variation can be a third off a self-consistent result.", "The anisotropy is for 0 K, and includes the dipolar energy. We haven't tested the orbital moments against measurements.", "The remaining notes are on the crystal's structure and ground state.", "r²SCAN puts the magnetic metals Cr, Fe and Co too low in energy beside many of their compounds, so one that has been made can seem unstable, most of all where that element is among its competing phases.", "r²SCAN can give a metal moments that are too large, or that the real one lacks, and can choose the wrong order."], "caution": "The crystal's structure or ground state is in some doubt; see the notes after the results.", "values": {"anisotropy_constant_MJ_per_m3": -8.1, "anisotropy_energy_meV_per_magnetic_atom": -2.9, "easy_plane_at_right_angles_to": "c", "direction_is_clear_of_the_k_point_error": true, "orbital_moments_μB": {"spins along c": {"Fe": 0.098, "Ir": 0.044}, "spins along a": {"Fe": 0.075, "Ir": 0.026}}}, "structure": {"cell": {"a": 6.109}, "sites": [["Ta", "4a", 0, 0, 0], ["Fe", "4c", 0.25, 0.25, 0.25], ["Ir", "4d", 0.75, 0.75, 0.75], ["Zn", "4b", 0.5, 0.5, 0.5]], "relaxed_in": "r²SCAN", "starting_structure": "a calculated one from the Open Quantum Materials Database"}, "ground_state": {"method": "r²SCAN", "program": "dft", "energy_above_hull_meV_per_atom": 61, "magnetic_order": "antiferromagnetic"}, "notes_on_the_results": {"notes": ["In the calculated order, spins are opposed in 2/3 of the Fe–Fe pairs at 4.32 Å and in none at 6.11 Å. The real crystal's pattern can be another.", "Spin–orbit coupling is added to the collinear state by second variation. In r²SCAN the spin moments within atomic spheres are Fe ±2.35, Ir ±0.20 μB.", "The spins lie in the plane at right angles to c. Along c they cost 2.88 meV per magnetic atom more, so K = −8.10 MJ/m³, to within about 0.30 from the k-points and how they are summed. The order has less symmetry than the crystal, and this is for the domain whose spins are reversed by the shortest step along [011] and kept by that along [110].", "In meV per magnetic atom, the energy along a less that along c is made of −3.07 from spin–orbit coupling in second variation with smearing, +0.21 from removing the smearing and −0.02 from the dipolar fields between the atoms (without a sample's shape). Half the change in each element's spin–orbit energy is Ta −0.88, Fe +0.02, Ir −2.08, Zn +0.04. That splits what two elements cause together equally between them, and would add up to the first part if second order were exact.", "Orbital moments are means over a site's atoms, projected on orthogonalised (Löwdin) atomic orbitals, in second variation, and positive where parallel to the atom's spin.", "The dipolar part is summed over the spin density of the run without spin–orbit coupling. It leaves out each atom's field on itself, taking an atom to be all the points that lie nearest to it.", "In its projected form, r²SCAN sees the spin density only along the direction that is being tested, so a tilt of the spins away from that direction has no exchange field.", "The finest k-mesh has 3,456 points. The directions' energies are summed on it by tetrahedra, which have no smearing but converge more slowly with the k-mesh. The density, the spin and orbital moments and the elements' shares have a Gaussian smearing of 0.1 eV. The PAW data and the cutoff, of 627 eV, are the defaults of the DFT code.", "The remaining notes are on the crystal's structure and ground state.", "In its magnetic order, a distortion strains the crystal by up to 1.4%, which is averaged out in the structure that is given."]}, "run_times": {"this_property": ["r²SCAN single point (8 atoms, 432 k-points, spin-polarised): 51 s on 4 vCPUs (Intel Xeon).", "NumPy and SciPy, dipolar sum over the spin density: 3 s on 4 vCPUs (Intel Xeon).", "r²SCAN single point with force-theorem magnetic anisotropy, continued from the converged state (8 atoms, 432 k-points, 3,456-point k-mesh for the non-self-consistent bands, spin-polarised): 5.3 min on 4 vCPUs (Intel Xeon).", "Together these used 25 vCPU-minutes."]}}